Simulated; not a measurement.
{"formula": "YFe3", "space_group": "P6_3/mmc", "property": "shifts of the vibrations at Γ with pressure", "method": {"name": "harmonic modes at Γ, from force constants by displacements in r²SCAN, in cells with 2% less and more volume, with the shape and atoms relaxed, in the same magnetic order", "program": "The DFT code, with our own scripts for the modes and their slopes", "known_error": "In our only test on a metal, Sb, the slope was nearly twice the measured one, while in 14 insulators without moments, half of 62 measured slopes, all under 10 cm⁻¹ per GPa, were met within 0.4."}, "notes": ["A Grüneisen parameter is −d ln ν/d ln V, and a slope is that times the frequency over the bulk modulus, both at zero pressure and 0 K.", "Under 50 cm⁻¹ neither a Grüneisen parameter nor a slope counts as a value, since a small error in the forces can change them much.", "In our tests, two codes' Grüneisen parameters differed by up to 0.15 for lines above 170 cm⁻¹, and mostly by up to 0.4 for those from 90 to 150, and none under 90 was compared. For a line near 90 cm⁻¹ that pressure softens fast, they were −5.9 and −4.4.", "In our tests on 20 non-magnetic metals in r²SCAN, 1.5 times the k-points along each axis changed the highest line's Grüneisen parameter by 3% or less in 18, and by 10 and 14% in the other two.", "The k-points can move a metal's low modes far: in our tests a denser mesh raised one by half in one metal, and made a large imaginary one real in another.", "The remaining notes are on the crystal's structure and ground state.", "r²SCAN puts the magnetic metals Cr, Fe and Co too low in energy beside many of their compounds, so one that has been made can seem unstable, most of all where that element is among its competing phases.", "r²SCAN can give a metal moments that are too large, or that the real one lacks, and can choose the wrong order."], "caution": "Some of these results are doubtful; see the notes after them.", "values": {"highest_mode_slope_cm-1_per_GPa": 4.5, "highest_mode_gruneisen_parameter": 1.66, "least_gruneisen_parameter_of_modes_from_50_cm-1": 0.53, "modes": [{"frequency_cm-1": 50, "symmetry": "E2g", "allowed_in": "Raman", "gruneisen_parameter": null, "slope_cm-1_per_GPa": null, "kinetic_energy_and_motion": "Fe 69%, Y 31%"}, {"frequency_cm-1": 52, "symmetry": "E2u", "allowed_in": "neither Raman nor infrared", "gruneisen_parameter": 1.5, "slope_cm-1_per_GPa": 0.7, "kinetic_energy_and_motion": "Fe 55%, Y 45%"}, {"frequency_cm-1": 66, "symmetry": "E1u", "allowed_in": "infrared", "gruneisen_parameter": 5.0, "slope_cm-1_per_GPa": 3.1, "kinetic_energy_and_motion": "Fe 61%, Y 39%"}, {"frequency_cm-1": 100, "symmetry": "B1g", "allowed_in": "neither Raman nor infrared", "gruneisen_parameter": 1.6, "slope_cm-1_per_GPa": 1.5, "kinetic_energy_and_motion": "Fe 56%, Y 44%"}, {"frequency_cm-1": 106, "symmetry": "E2g", "allowed_in": "Raman", "gruneisen_parameter": 3.0, "slope_cm-1_per_GPa": 3.0, "kinetic_energy_and_motion": "Fe 85%"}, {"frequency_cm-1": 112, "symmetry": "B2u", "allowed_in": "neither Raman nor infrared", "gruneisen_parameter": 1.2, "slope_cm-1_per_GPa": 1.3, "kinetic_energy_and_motion": "Y 66%, Fe 34%"}, {"frequency_cm-1": 113, "symmetry": "E1g", "allowed_in": "Raman", "gruneisen_parameter": 1.3, "slope_cm-1_per_GPa": 1.4, "kinetic_energy_and_motion": "Fe 88%"}, {"frequency_cm-1": 125, "symmetry": "A2u", "allowed_in": "infrared", "gruneisen_parameter": 1.4, "slope_cm-1_per_GPa": 1.7, "kinetic_energy_and_motion": "Y 72%, Fe 28%"}, {"frequency_cm-1": 125, "symmetry": "B1g", "allowed_in": "neither Raman nor infrared", "gruneisen_parameter": 1.1, "slope_cm-1_per_GPa": 1.3, "kinetic_energy_and_motion": "Y 57%, Fe 43%"}, {"frequency_cm-1": 141, "symmetry": "E1u", "allowed_in": "infrared", "gruneisen_parameter": 3.2, "slope_cm-1_per_GPa": 4.2, "kinetic_energy_and_motion": "Fe 90%"}, {"frequency_cm-1": 147, "symmetry": "E2g", "allowed_in": "Raman", "gruneisen_parameter": 2.6, "slope_cm-1_per_GPa": 3.6, "kinetic_energy_and_motion": "Fe 100%"}, {"frequency_cm-1": 155, "symmetry": "E1u", "allowed_in": "infrared", "gruneisen_parameter": 2.1, "slope_cm-1_per_GPa": 3.0, "kinetic_energy_and_motion": "Fe 75%, Y 25%"}, {"frequency_cm-1": 159, "symmetry": "A2u", "allowed_in": "infrared", "gruneisen_parameter": 1.3, "slope_cm-1_per_GPa": 1.9, "kinetic_energy_and_motion": "Y 92%"}, {"frequency_cm-1": 160, "symmetry": "E2u", "allowed_in": "neither Raman nor infrared", "gruneisen_parameter": 1.5, "slope_cm-1_per_GPa": 2.2, "kinetic_energy_and_motion": "Fe 58%, Y 42%"}, {"frequency_cm-1": 161, "symmetry": "E1u", "allowed_in": "infrared", "gruneisen_parameter": 1.7, "slope_cm-1_per_GPa": 2.6, "kinetic_energy_and_motion": "Y 51%, Fe 49%"}, {"frequency_cm-1": 162, "symmetry": "A1g", "allowed_in": "Raman", "gruneisen_parameter": 1.2, "slope_cm-1_per_GPa": 1.8, "kinetic_energy_and_motion": "Y 100%"}, {"frequency_cm-1": 166, "symmetry": "E2g", "allowed_in": "Raman", "gruneisen_parameter": 1.6, "slope_cm-1_per_GPa": 2.5, "kinetic_energy_and_motion": "Y 53%, Fe 47%"}, {"frequency_cm-1": 170, "symmetry": "B2u", "allowed_in": "neither Raman nor infrared", "gruneisen_parameter": 1.61, "slope_cm-1_per_GPa": 2.6, "kinetic_energy_and_motion": "Fe 71%, Y 29%"}, {"frequency_cm-1": 172, "symmetry": "B1g", "allowed_in": "neither Raman nor infrared", "gruneisen_parameter": 1.22, "slope_cm-1_per_GPa": 2.0, "kinetic_energy_and_motion": "Y 99%"}, {"frequency_cm-1": 172, "symmetry": "E2u", "allowed_in": "neither Raman nor infrared", "gruneisen_parameter": 2.1, "slope_cm-1_per_GPa": 3.4, "kinetic_energy_and_motion": "Fe 94%"}, {"frequency_cm-1": 178, "symmetry": "E1g", "allowed_in": "Raman", "gruneisen_parameter": 1.35, "slope_cm-1_per_GPa": 2.3, "kinetic_energy_and_motion": "Fe 65%, Y 35%"}, {"frequency_cm-1": 180, "symmetry": "A2u", "allowed_in": "infrared", "gruneisen_parameter": 1.89, "slope_cm-1_per_GPa": 3.2, "kinetic_energy_and_motion": "Fe 100%"}, {"frequency_cm-1": 181, "symmetry": "A2g", "allowed_in": "neither Raman nor infrared", "gruneisen_parameter": 0.64, "slope_cm-1_per_GPa": 1.1, "kinetic_energy_and_motion": "Fe 100%"}, {"frequency_cm-1": 184, "symmetry": "B2g", "allowed_in": "neither Raman nor infrared", "gruneisen_parameter": 0.53, "slope_cm-1_per_GPa": 0.9, "kinetic_energy_and_motion": "Fe 100%"}, {"frequency_cm-1": 187, "symmetry": "B1g", "allowed_in": "neither Raman nor infrared", "gruneisen_parameter": 1.83, "slope_cm-1_per_GPa": 3.2, "kinetic_energy_and_motion": "Fe 100%"}, {"frequency_cm-1": 188, "symmetry": "B1u", "allowed_in": "neither Raman nor infrared", "gruneisen_parameter": 0.76, "slope_cm-1_per_GPa": 1.3, "kinetic_energy_and_motion": "Fe 100%"}, {"frequency_cm-1": 188, "symmetry": "A1u", "allowed_in": "neither Raman nor infrared", "gruneisen_parameter": 0.8, "slope_cm-1_per_GPa": 1.4, "kinetic_energy_and_motion": "Fe 100%"}, {"frequency_cm-1": 192, "symmetry": "E1u", "allowed_in": "infrared", "gruneisen_parameter": 1.83, "slope_cm-1_per_GPa": 3.3, "kinetic_energy_and_motion": "Fe 68%, Y 32%"}, {"frequency_cm-1": 194, "symmetry": "E2g", "allowed_in": "Raman", "gruneisen_parameter": 1.49, "slope_cm-1_per_GPa": 2.7, "kinetic_energy_and_motion": "Y 80%, Fe 20%"}, {"frequency_cm-1": 195, "symmetry": "A2u", "allowed_in": "infrared", "gruneisen_parameter": 2.29, "slope_cm-1_per_GPa": 4.2, "kinetic_energy_and_motion": "Fe 99%"}, {"frequency_cm-1": 199, "symmetry": "E2u", "allowed_in": "neither Raman nor infrared", "gruneisen_parameter": 1.82, "slope_cm-1_per_GPa": 3.4, "kinetic_energy_and_motion": "Fe 97%"}, {"frequency_cm-1": 201, "symmetry": "A1g", "allowed_in": "Raman", "gruneisen_parameter": 1.38, "slope_cm-1_per_GPa": 2.6, "kinetic_energy_and_motion": "Fe 100%"}, {"frequency_cm-1": 203, "symmetry": "E1g", "allowed_in": "Raman", "gruneisen_parameter": 1.88, "slope_cm-1_per_GPa": 3.6, "kinetic_energy_and_motion": "Fe 59%, Y 41%"}, {"frequency_cm-1": 208, "symmetry": "E1g", "allowed_in": "Raman", "gruneisen_parameter": 1.5, "slope_cm-1_per_GPa": 3.0, "kinetic_energy_and_motion": "Fe 89%"}, {"frequency_cm-1": 208, "symmetry": "E2u", "allowed_in": "neither Raman nor infrared", "gruneisen_parameter": 1.41, "slope_cm-1_per_GPa": 2.8, "kinetic_energy_and_motion": "Fe 96%"}, {"frequency_cm-1": 213, "symmetry": "E1u", "allowed_in": "infrared", "gruneisen_parameter": 2.48, "slope_cm-1_per_GPa": 5.0, "kinetic_energy_and_motion": "Fe 99%"}, {"frequency_cm-1": 214, "symmetry": "E2g", "allowed_in": "Raman", "gruneisen_parameter": 1.79, "slope_cm-1_per_GPa": 3.6, "kinetic_energy_and_motion": "Fe 82%, Y 18%"}, {"frequency_cm-1": 217, "symmetry": "B2u", "allowed_in": "neither Raman nor infrared", "gruneisen_parameter": 1.92, "slope_cm-1_per_GPa": 3.9, "kinetic_energy_and_motion": "Fe 95%"}, {"frequency_cm-1": 218, "symmetry": "E2g", "allowed_in": "Raman", "gruneisen_parameter": 2.58, "slope_cm-1_per_GPa": 5.3, "kinetic_energy_and_motion": "Fe 97%"}, {"frequency_cm-1": 220, "symmetry": "E1u", "allowed_in": "infrared", "gruneisen_parameter": 1.72, "slope_cm-1_per_GPa": 3.5, "kinetic_energy_and_motion": "Fe 92%"}, {"frequency_cm-1": 243, "symmetry": "B2u", "allowed_in": "neither Raman nor infrared", "gruneisen_parameter": 2.78, "slope_cm-1_per_GPa": 6.3, "kinetic_energy_and_motion": "Fe 100%"}, {"frequency_cm-1": 247, "symmetry": "A1g", "allowed_in": "Raman", "gruneisen_parameter": 2.44, "slope_cm-1_per_GPa": 5.7, "kinetic_energy_and_motion": "Fe 100%"}, {"frequency_cm-1": 273, "symmetry": "A2u", "allowed_in": "infrared", "gruneisen_parameter": 1.72, "slope_cm-1_per_GPa": 4.4, "kinetic_energy_and_motion": "Fe 99%"}, {"frequency_cm-1": 276, "symmetry": "B1g", "allowed_in": "neither Raman nor infrared", "gruneisen_parameter": 1.68, "slope_cm-1_per_GPa": 4.3, "kinetic_energy_and_motion": "Fe 100%"}, {"frequency_cm-1": 282, "symmetry": "A2u", "allowed_in": "infrared", "gruneisen_parameter": 1.71, "slope_cm-1_per_GPa": 4.5, "kinetic_energy_and_motion": "Fe 100%"}, {"frequency_cm-1": 285, "symmetry": "B1g", "allowed_in": "neither Raman nor infrared", "gruneisen_parameter": 1.66, "slope_cm-1_per_GPa": 4.5, "kinetic_energy_and_motion": "Fe 100%"}], "bulk_modulus_GPa": 106, "percent_change_of_axes_for_1_percent_of_volume": {"a": 0.36, "c": 0.28}}, "structure": {"cell": {"a": 5.187, "c": 16.257}, "sites": [["Y", "2c", "1/3", "2/3", 0.25], ["Y", "4f", "1/3", "2/3", 0.0368], ["Fe", "2a", 0, 0, 0], ["Fe", "2b", 0, 0, 0.25], ["Fe", "2d", "1/3", "2/3", 0.75], ["Fe", "12k", 0.1655, 0.331, 0.6298]], "relaxed_in": "r²SCAN", "starting_structure": "a calculated one from the Materials Project"}, "ground_state": {"method": "r²SCAN", "program": "dft", "energy_above_hull_meV_per_atom": 28, "magnetic_order": "ferrimagnetic"}, "notes_on_the_results": {"notes": ["If it's really a metal, free electrons largely hide the infrared lines.", "A separate calculation of its harmonic spectrum, by frozen waves, found no imaginary mode at its own wavevectors."]}, "run_times": {"this_property": ["r²SCAN relaxation in a fixed cell, 5 runs (24 atoms, 300 k-points, spin-polarised): from 34 s (1 step) to 78 s (4 steps) on 16 vCPUs (AMD EPYC), summing to 4.6 min.", "r²SCAN finite-difference Γ-point phonons with their ground state, 3 runs (24 atoms, 300 k-points, spin-polarised): 52 to 58 min each on 16 vCPUs (AMD EPYC), summing to 2.8 h.", "Together these used 45 vCPU-hours."]}}